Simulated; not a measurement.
{"formula": "MgCo2(PO4)2", "space_group": "P2_1/c", "property": "surface energy and band edges", "of": {"face": "(0 0 1)", "termination": "half a plane of Mg, with O at 0.46 Å beneath it as cut"}, "method": {"name": "r²SCAN+U (U = 2.3 eV on Co) on a slab", "program": "dft", "known_error": "Magnets with a gap are untested, and on ten faces of other crystals ionisation energies were on average 0.8 eV too low in r²SCAN and 0.4 eV off in HSE06, and up to 1.7 and 1.1 too low. No slab in those tests had a U."}, "notes": ["The slab was started in the crystal's magnetic order, and no other was tried at the face.", "The band edges are the crystal's own, and leave out the face's states in the gap.", "The moments are sizes, for each element's outermost atoms, however deep those lie. Each is within a sphere whose radius is about 0.4 of its atom's shortest bond, so a change in that bond at the face changes the value by that alone.", "The cut leaves half of one plane on each side, and a face that ends in a whole plane can have very different values.", "The cut breaks 7.1 Mg–O (2.02 to 2.16 Å) and 4.7 Co–O (2.02 Å) bonds per nm², for the two new faces together.", "The slab is bare and stoichiometric. A learned potential (PET-OMat) chose its cut and starting positions, from which r²SCAN+U relaxed it, with its middle held. A reconstruction may have been missed.", "The remaining notes are on the crystal's structure and ground state.", "In our tests on oxides, the gap in r²SCAN with a U missed measured ones by 0.5 eV on average, and was about as often too wide as too narrow.", "r²SCAN+U can choose the wrong magnetic order, or give one to a crystal that really has none."], "caution": "Some of these results are doubtful; see the notes after them.", "structure": {"cell": {"a": 5.08, "b": 8.299, "c": 8.801, "beta": 120.46}, "sites": [["Mg", "2a", 0, 0, 0], ["Co", "4e", 0.0242, 0.1405, 0.6163], ["P", "4e", 0.3394, 0.6941, 0.3012], ["O", "4e", 0.1909, 0.6369, 0.7415], ["O", "4e", 0.196, 0.5791, 0.141], ["O", "4e", 0.2608, 0.6388, 0.4394], ["O", "4e", 0.3139, 0.1948, 0.1221]], "relaxed_in": "r²SCAN+U (U = 2.3 eV on Co)", "starting_structure": "a calculated one from the Materials Project", "slab": {"atoms": 156, "thickness_A": 22.8, "surface_cell": {"a": 8.3, "b": 10.16, "gamma": 90.0}}}, "values": {"surface_energy_J_per_m2": 0.85, "ionisation_energy_eV": 6.91, "electron_affinity_eV": 3.09, "gap_at_face_eV": 3.03, "filled_surface_states_above_valence_top_eV": 0.31, "empty_surface_states_below_conduction_bottom_eV": 0.48, "tensile_surface_stress_averaged_over_directions_N_per_m": -1.1, "outer_atoms_move_out_from_slab_middle_A": {"Mg": -1.25}, "moment_within_spheres_of_topmost_atoms_μB": {"Co": 2.48}, "their_moment_within_spheres_in_the_crystal_μB": {"Co": 2.56}}, "ground_state": {"method": "r²SCAN+U", "program": "dft", "energy_above_hull_meV_per_atom": 0, "magnetic_order": "antiferromagnetic"}, "notes_on_the_results": {"notes": ["Relaxing moves Mg atoms by up to 1.4 Å, so the values are of a face that has rearranged, and may no longer end as it was cut.", "A calculation of the band edges in HSE06 failed.", "In the slab's middle, the orbitals that have a U started from the crystal's own filling. Near its faces they went on from a thinner slab's, which had started from that too. The free atoms were slightly shaken. Some or all of the outer Co ions ended in another filling than the crystal's. The outer ions' other fillings weren't searched, and one may lie lower."]}, "run_times": {"this_property": ["The learned potential PET-OMat, first guess at the structure, which DFT may not use (52 atoms): 12 s on 4 vCPUs (AMD EPYC).", "The learned potential PET-OMat, screening and relaxations of candidate slabs, 6 runs: from 9 s (at most 96 atoms) to 20 min (at most 200 atoms, 11 faces) on 16 vCPUs (AMD EPYC), summing to 30 min.", "r²SCAN+U relaxation in a fixed cell, 11 runs (spin-polarised): from 1.9 min (52 atoms, 24 k-points, 5 steps) to 19 min (156 atoms, 4 k-points, cell with vacuum, 7 steps) on 16 vCPUs, summing to 76 min.", "r²SCAN+U single point, 15 runs (spin-polarised): from 12 s (52 atoms, 3×3×3 k-mesh) to 8.5 min (156 atoms, 9 k-points, cell with vacuum) on 16 vCPUs, summing to 42 min.", "r²SCAN+U single point with band energies, 6 runs (spin-polarised): from 19 s (52 atoms, 18 k-points, bands at 1 k-point) to 18 min (156 atoms, 9 k-points, bands at 17 k-points, cell with vacuum) on 16 vCPUs (Intel Xeon), summing to 58 min.", "HSE06 single point (52 atoms, 12 k-points, spin-polarised): 2.1 min on 16 vCPUs (Intel Xeon).", "HSE06 single point (104 atoms, 2 k-points, spin-polarised, cell with vacuum): 4.3 h on 32 vCPUs (Intel Xeon).", "HSE06 single point, unfinished, 2 runs (104 atoms, 4 k-points, spin-polarised, cell with vacuum): 13 to 20 h each on 32 vCPUs (Intel Xeon).", "HSE06 single point, with its SCF unconverged, 2 runs (104 atoms, 4 k-points, spin-polarised, cell with vacuum): 43 to 68 min each on 32 vCPUs (Intel Xeon).", "Together these used 1294 vCPU-hours.", "These runs were for 4 cuts of its faces together."]}}